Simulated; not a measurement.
{"formula": "PbSe2", "space_group": "C2/m", "property": "dielectric response", "method": {"name": "r²SCAN perturbation theory for the field, and r²SCAN+rVV10 finite displacements for the vibrations, at 0 K", "program": "dft", "known_error": "In our tests of r²SCAN on salts of Pb or Bi, without spin–orbit coupling, the electronic permittivity was typically 26% too low where it was over 10 (6 crystals)."}, "notes": ["The indices and the reflectance, at normal incidence, hold well below the gap and above the vibrations, and the polarisability is by Clausius and Mossotti's relation. A single permittivity is a mean over directions, and the single index and the reflectance follow from the mean electronic permittivity. The principal indices are listed lowest first, and the birefringence is their spread.", "Tensors have x along a and y in the plane of a and b, and a Born tensor is that of the atom at its site's listed position, with a row for each direction of the field. An element's sites are numbered in the structure's order.", "The listed frequencies are harmonic, at Γ and transverse, with each degenerate set given once, and a negative one is imaginary. Stability away from Γ wasn't calculated.", "The remaining notes are on the crystal's structure and ground state.", "With spin–orbit coupling a gap in r²SCAN+rVV10 is usually too narrow, so it needn't be nearer the real one than the gap without."], "caution": "Some of these results are doubtful; see the notes after them.", "structure": {"cell": {"a": 10.171, "b": 4.447, "c": 8.493, "beta": 110.53}, "sites": [["Pb", "4i", 0.2, 0, 0.2301], ["Se", "4i", 0.1231, 0, 0.5349], ["Se", "4i", 0.4898, 0, 0.1355]], "relaxed_in": "r²SCAN+rVV10", "starting_structure": "a calculated one from the Alexandria database"}, "values": {"static_permittivity": null, "electronic_permittivity": 11.3, "ionic_permittivity": null, "refractive_index": 3.36, "principal_refractive_indices": [3.101, 3.336, 3.62], "birefringence": 0.519, "reflectance_below_the_gap": 0.293, "electronic_polarisability_Å3_per_formula_unit": 16.6, "static_permittivity_tensor": null, "electronic_permittivity_tensor": [[12.9, 0, 0.77], [0, 11.1, 0], [0.77, 0, 9.79]], "born_charges_e": [{"site": "Pb", "mean": 3.75, "tensor": [[3.57, 0, 0.11], [0, 4.51, 0], [0.61, 0, 3.16]]}, {"site": "Se1", "mean": -1.78, "tensor": [[-1.29, 0, 0.02], [0, -1.95, 0], [0.16, 0, -2.1]]}, {"site": "Se2", "mean": -1.97, "tensor": [[-2.28, 0, -0.13], [0, -2.57, 0], [-0.77, 0, -1.06]]}], "infrared_active_frequencies_cm-1": [57, 76, 79, 98, 107, 132], "permittivity_that_each_adds": null, "other_optical_frequencies_cm-1": [-22, 29, 79, 89, 96, 118, 143, 269, 272], "highest_polar_longitudinal_frequency_cm-1": 146}, "ground_state": {"method": "r²SCAN+rVV10", "program": "dft", "energy_above_hull_meV_per_atom": 98, "magnetic_order": "none"}, "notes_on_the_results": {"notes": ["The least direct gap is only 0.70 eV in r²SCAN+rVV10, whose gaps are usually too narrow, and spin–orbit coupling is left out, so the electronic permittivity and the figures that follow from it may be far off.", "The static permittivity is too unsure to count as a result. A vibration at Γ is imaginary, at 22i cm⁻¹, so in r²SCAN+rVV10 the crystal would distort, unless zero-point motion or heat holds it. The ions' response holds only at a minimum. Moving the atoms along the vibration at 22i cm⁻¹ would lower the space group to P-1. As calculated, the static permittivity would be 31.8 along b, and from 17.7 to 24.2 in the plane of a and c, with a mean of 24.6.", "The lowest optical vibration's kinetic energy is 57% Pb and 43% Se, and the highest one's 100% Se.", "By site, the lowest vibration's kinetic energy is 57% Pb, 23% Se2 and 20% Se1.", "The structure's symmetry forbids piezoelectricity.", "The remaining notes are on the crystal's structure and ground state.", "Another structure of this formula, one from the Materials Project in space group I4/mcm, lies 68 meV per atom below the crystal.", "Spin–orbit coupling narrows the gap in r²SCAN+rVV10 little, if at all. In our tests on such compounds of Pb, Bi or Po, that gap was typically 20 to 30% narrower than HSE06's, which may itself be too wide."]}, "run_times": {"this_property": ["r²SCAN+rVV10 finite-difference Γ-point phonons with their ground state (6 atoms, 240 k-points): 55 s on 16 vCPUs (Intel Xeon).", "r²SCAN DFPT permittivity and Born charges with their ground state (6 atoms, 240 k-points, 1,728-point k-mesh for the density and further k-points of its own for the field's response): 2.2 min on 16 vCPUs (AMD EPYC).", "Together these used 49 vCPU-minutes."]}}